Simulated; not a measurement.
{"reaction": "Si(nPr)4 → SiH(nPr)3 + propene", "what": "β-Hydride elimination from nPr in tetrapropylsilane, in the gas", "ligands": {"nPr": "propyl"}, "about": "Each species is calculated as one uncharged molecule in vacuum, in its lowest form found, whatever its form in a real solid, liquid or vapour. Molecules are chosen to fill series, and some have never been made.", "series": ["β-Hydride elimination from nPr in M(nPr)4, in the gas", "β-Hydride elimination from X in SiX4, in the gas", "β-Hydride elimination from nPr in Si(nPr)Z3, in the gas"], "method": {"program": "The DFT code, in Gaussian basis sets, with all electrons and scalar relativity (X2C).", "structures": "Shapes, conformers and spins were searched with the learned potential OrbMol-v2. The lowest few of each spin were then relaxed in PBE0-D3(BJ), which also gave the harmonic vibrations. That used x2c-TZVPPall on C and H, and the energies' basis on other atoms.", "energies": "Single points on those structures, each with a search for lower electronic states, in x2c-TZVPPall (quadruple zeta from K on) with added diffuse functions, and with no counterpoise correction. Open shells are unrestricted, and so is a singlet where that lowers it. Each species has the spin that is lowest in ωB97M-V, which is the main method. ωB97M(2) is a double hybrid.", "CCSD(T)": "On restricted Hartree–Fock orbitals, in x2c-TZVPPall, plus MP2's change on going to x2c-QZVPPall with added diffuse functions. Hf to Hg instead have cc-pwCVTZ-PP and cc-pwCVQZ-PP, with core potentials. The valence is correlated, with any shells just under it, and the rest is frozen. It isn't extrapolated to a complete basis.", "thermal_terms": "An ideal gas at 1 bar, of rigid rotors with PBE0-D3(BJ)'s unscaled harmonic vibrations. The entropy of modes under about 100 cm⁻¹ is damped by Grimme's formula. Only one conformer counts, so entropies and free energies of floppy molecules are rough. All the methods share these terms, and the spin–orbit shift.", "charges_and_bond_orders": "Intrinsic charges and spin populations come from the DFT code's own form of intrinsic atomic orbitals, and bond orders are Wiberg–Mayer indices in similar orbitals.", "spin_orbit_coupling": "Only degenerate radicals' first-order lowering is counted, from their PBE0 orbitals, or for a free atom from the DFT code's built-in PBE atom."}, "check_against_measurements": "This kind of step is unchecked, as the check had no such case. On 16 measured enthalpies of reductive elimination (of H2, CH4, SiH4 or a halogen, mostly from groups 13 and 14), ωB97M-V is off by a mean of 11 kJ/mol (3.7%), and passes the marks that were set beforehand.", "check_of_the_search": "Of 139 random reactions that were searched again, with 2.5 times the effort and other random starts, 0 of 263 species and 2 of 32 saddles came out over 4 kJ/mol lower. The largest fall in a barrier was 41 kJ/mol (13%). The reaction enthalpies moved by a mean of 0.1 kJ/mol (0.04%). That leaves out 1 whose repeat hadn't ended.", "products_less_reactants": {"enthalpy_at_298_K_kJ_per_mol": {"ωB97M-V": 119.6, "PBE0-D3(BJ)": 128.7, "r²SCAN-D4": 119.4, "ωB97M(2)": 119.3, "CCSD(T)": 115.7}, "agreement": "The 5 values agree on its sign. They span 13 kJ/mol, or 11% of ωB97M-V's.", "its_parts_kJ_per_mol": {"ωB97M-V electronic energy": 134.8, "spin–orbit shift": 0.0, "PBE0-D3(BJ) zero-point energy": -16.1, "heating to 298 K": 1.0}, "PBE0-D3(BJ)_entropy_at_298_K_J_per_mol_K": 187, "ωB97M-V_Gibbs_energy_at_1_bar_kJ_per_mol": {"298 K": 64, "500 K": 24, "700 K": -16}, "D3(BJ)_dispersion's_part_of_PBE0's_value_kJ_per_mol": 17.5}, "barrier": {"path": "One step, in the reactant's spin, in which a hydrogen moves from the ligand's β carbon to the centre, through a four-membered ring. No other mechanism was searched, and one may be faster.", "search": "It's the lowest found in 48 tries with the learned potential OrbMol-v2, refined in PBE0-D3(BJ). Only the potential's own saddle, which lies close by, was followed downhill to both sides.", "check_against_measurements": "This reaction counts as unchecked, as the check had too few cases like it. A check on 9 measured activation energies (of β-hydride elimination from alkyls of B, Al and Ga, and of the decay of SiH4, Si2H6 and GeH4) missed its marks, as only 5 gave a saddle in PBE0. With ωB97M-V added for such saddles, 9 of the same cases give one, and ωB97M-V is off by a mean of 10 kJ/mol (6.3%), and most on Si2H6, whose saddle lies under its products. Its changes between like molecules are 83% off, and too few are clear for a verdict.", "from_the_separate_reactants_to_the_saddle_without_tunnelling": {"enthalpy_at_298_K_kJ_per_mol": {"ωB97M-V": 343.3, "PBE0-D3(BJ)": 335.6, "r²SCAN-D4": 327.4, "ωB97M(2)": 348.2, "CCSD(T)": 348.4}, "agreement": "The 5 values agree on its sign. They span 21 kJ/mol, or 6% of ωB97M-V's.", "its_parts_kJ_per_mol": {"ωB97M-V electronic energy": 359.0, "spin–orbit shift": 0.0, "PBE0-D3(BJ) zero-point energy": -14.1, "heating to 298 K": -1.6}, "PBE0-D3(BJ)_entropy_at_298_K_J_per_mol_K": -3, "ωB97M-V_Gibbs_energy_at_1_bar_kJ_per_mol": {"298 K": 344, "500 K": 343, "700 K": 341}, "D3(BJ)_dispersion's_part_of_PBE0's_value_kJ_per_mol": -4.4}, "saddle_in_PBE0-D3(BJ)": {"imaginary_wavenumber_cm⁻¹": 789, "breaking": [{"bond": "C–H", "length_Å": 1.434, "order": 0.38}, {"bond": "Si–C", "length_Å": 2.292, "order": 0.27}], "forming": [{"bond": "Si–H", "length_Å": 1.622, "order": 0.4}], "moving_hydrogen's_intrinsic_charge_e": -0.07, "centre's_intrinsic_charge_e": 1.18, "atoms_Å": "Si 0.000 0.000 0.000; C 1.454 2.183 -3.380; C 0.777 1.936 -2.042; C 0.737 0.454 -1.680; H 0.927 1.665 -4.185; H 1.483 3.246 -3.629; H 2.483 1.813 -3.373; H -0.235 2.346 -2.065; H 1.306 2.494 -1.262; H 0.181 -0.100 -2.446; H 1.748 0.038 -1.704; C -3.009 2.470 1.842; C -2.072 1.300 1.586; C -1.177 1.485 0.370; H -2.445 3.391 2.011; H -3.661 2.641 0.981; H -3.644 2.301 2.715; H -1.460 1.130 2.479; H -2.667 0.387 1.462; H -0.559 2.386 0.496; H -1.801 1.673 -0.513; C 3.399 -0.141 2.539; C 2.559 -0.023 1.278; C 1.060 -0.079 1.558; H 3.209 -1.091 3.044; H 4.467 -0.087 2.318; H 3.163 0.659 3.246; H 2.801 0.917 0.770; H 2.826 -0.821 0.580; H 0.775 0.761 2.200; H 0.824 -0.987 2.121; C -1.414 -2.903 0.865; C -0.781 -2.175 -0.288; C 0.625 -2.159 -0.449; H -1.360 -3.974 0.650; H -0.858 -2.725 1.787; H -2.456 -2.622 1.021; H -1.373 -2.204 -1.202; H -1.345 -0.904 0.064; H 1.029 -2.252 -1.447; H 1.223 -2.572 0.353"}}, "rates": {"method": "Transition-state theory for this one path, with no tunnelling or recrossing. It's capped where the step or its reverse would outrun the collisions of hard spheres 5 Å across. It's the forward rate alone, in the high-pressure limit, so a small molecule at a reactor's pressure can be far slower, and a surface far faster. The rates aren't checked against measurements, and an error of 10 kJ/mol changes one 8-fold at 300 °C. The methods share their entropies, whose error can be tenfold too, and isn't in the spread.", "200 °C": {"log10_of_the_rate_per_s": {"ωB97M-V": -24.9, "PBE0-D3(BJ)": -24.0, "r²SCAN-D4": -23.1, "ωB97M(2)": -25.4, "CCSD(T)": -25.4}, "spread_across_methods_in_powers_of_ten": 2.3, "in_ωB97M-V": {"set_by": "the saddle", "ΔH_kJ_per_mol": 343, "log10_of_the_prefactor_of_exp(−ΔH/RT)_per_s": 13.0}}, "300 °C": {"log10_of_the_rate_per_s": {"ωB97M-V": -18.1, "PBE0-D3(BJ)": -17.4, "r²SCAN-D4": -16.7, "ωB97M(2)": -18.6, "CCSD(T)": -18.6}, "spread_across_methods_in_powers_of_ten": 1.9, "in_ωB97M-V": {"set_by": "the saddle", "ΔH_kJ_per_mol": 343, "log10_of_the_prefactor_of_exp(−ΔH/RT)_per_s": 13.2}}, "400 °C": {"log10_of_the_rate_per_s": {"ωB97M-V": -13.3, "PBE0-D3(BJ)": -12.7, "r²SCAN-D4": -12.1, "ωB97M(2)": -13.7, "CCSD(T)": -13.7}, "spread_across_methods_in_powers_of_ten": 1.6, "in_ωB97M-V": {"set_by": "the saddle", "ΔH_kJ_per_mol": 343, "log10_of_the_prefactor_of_exp(−ΔH/RT)_per_s": 13.3}}}, "species": [{"species": "Si(nPr)4", "name": "tetrapropylsilane", "formula": "C12H28Si", "spin": "singlet", "starts_relaxed": {"by the learned potential": 48, "by DFT, until clearly higher": 2}, "in_PBE0-D3(BJ)": {"bonds_to_the_centre": [{"ligand": "nPr", "count": 4, "distances_Å": {"Si–C": 1.884}, "bond_order": 0.88, "relaxed_force_constant_N_per_m": 272, "ligand's_intrinsic_charge_e": -0.29}], "angles_degrees": {"C–Si–C": [109, 110]}, "centre's_charge_e": {"intrinsic": 1.14, "Bader": 2.82}, "dipole_moment_D": 0.0, "highest_filled_level_eV": -7.63, "orbital_gap_eV": 7.41, "zero_point_energy_kJ_per_mol": 989.4, "entropy_at_298_K_J_per_mol_K": 581, "strongest_harmonic_infrared_bands_[cm⁻¹,km/mol]": [[754, 78], [1097, 100], [3036, 277], [3074, 109], [3113, 322]], "atoms_Å": "Si 0.000 0.000 0.000; C 0.961 0.943 -4.041; C 0.139 0.573 -2.818; C 0.975 0.451 -1.547; H 1.731 0.192 -4.235; H 0.342 1.026 -4.937; H 1.468 1.900 -3.895; H -0.385 -0.370 -3.006; H -0.645 1.323 -2.670; H 1.761 -0.298 -1.695; H 1.501 1.396 -1.361; C -2.100 3.671 0.512; C -0.947 2.701 0.311; C -1.393 1.243 0.252; H -2.825 3.587 -0.301; H -2.628 3.460 1.445; H -1.757 4.707 0.549; H -0.415 2.959 -0.611; H -0.220 2.831 1.119; H -2.122 1.114 -0.557; H -1.927 0.984 1.174; C 3.157 -0.957 2.695; C 2.257 -1.014 1.472; C 1.146 0.032 1.494; H 2.581 -1.116 3.610; H 3.942 -1.715 2.658; H 3.639 0.020 2.779; H 2.864 -0.887 0.570; H 1.817 -2.014 1.394; H 1.586 1.033 1.575; H 0.539 -0.095 2.399; C -2.020 -3.657 0.834; C -1.451 -2.262 1.034; C -0.728 -1.726 -0.199; H -2.738 -3.671 0.010; H -1.228 -4.369 0.589; H -2.530 -4.019 1.729; H -2.260 -1.578 1.312; H -0.764 -2.271 1.886; H -1.415 -1.718 -1.053; H 0.081 -2.412 -0.478"}}, {"species": "SiH(nPr)3", "name": "tripropylsilane", "formula": "C9H22Si", "spin": "singlet", "starts_relaxed": {"by the learned potential": 48, "by DFT, until clearly higher": 2}, "in_PBE0-D3(BJ)": {"bonds_to_the_centre": [{"ligand": "H", "count": 1, "distances_Å": {"Si–H": 1.496}, "bond_order": 0.92, "relaxed_force_constant_N_per_m": 266, "ligand's_intrinsic_charge_e": -0.15}, {"ligand": "nPr", "count": 3, "distances_Å": {"Si–C": 1.88}, "bond_order": 0.9, "relaxed_force_constant_N_per_m": 276, "ligand's_intrinsic_charge_e": -0.27}], "angles_degrees": {"C–Si–C": [110, 111], "C–Si–H": [108, 109]}, "centre's_charge_e": {"intrinsic": 0.98, "Bader": 2.78}, "dipole_moment_D": 0.56, "highest_filled_level_eV": -7.79, "orbital_gap_eV": 7.58, "zero_point_energy_kJ_per_mol": 763.9, "entropy_at_298_K_J_per_mol_K": 504, "strongest_harmonic_infrared_bands_[cm⁻¹,km/mol]": [[862, 104], [1087, 71], [2158, 151], [3038, 209], [3113, 237]], "atoms_Å": "Si 0.000 0.000 0.000; H -0.742 -1.285 -0.194; C -3.030 2.738 -1.187; C -2.012 1.612 -1.264; C -1.240 1.412 0.037; H -2.543 3.688 -0.951; H -3.567 2.864 -2.130; H -3.768 2.545 -0.405; H -1.310 1.815 -2.079; H -2.520 0.680 -1.534; H -0.709 2.336 0.298; H -1.940 1.232 0.861; C 2.990 1.622 -2.546; C 2.032 1.480 -1.375; C 1.196 0.205 -1.437; H 2.446 1.639 -3.494; H 3.687 0.782 -2.584; H 3.577 2.541 -2.481; H 1.370 2.352 -1.341; H 2.600 1.503 -0.439; H 1.854 -0.671 -1.470; H 0.625 0.178 -2.372; C 2.722 -1.220 3.032; C 2.013 -1.158 1.689; C 0.932 -0.083 1.631; H 2.015 -1.436 3.836; H 3.493 -1.993 3.047; H 3.201 -0.265 3.264; H 2.750 -0.977 0.899; H 1.571 -2.134 1.465; H 1.375 0.900 1.829; H 0.202 -0.245 2.433"}}, {"species": "propene", "name": "propene", "formula": "C3H6", "smiles": "C=CC", "spin": "singlet"}], "run_times": ["search over shapes, conformers and spins, with the learned potential OrbMol-v2, 3 runs (9 to 41 atoms): 18 to 289 s each on 4 vCPUs (AMD EPYC).", "PBE0-D3(BJ) relaxations and vibrations, in the DFT code, 2 runs (32 to 41 atoms): 124 to 234 s each on 16 vCPUs (AMD EPYC).", "single points in four functionals, with PBE0's charges and bond orders, in the DFT code, 3 runs (32 to 41 atoms): 136 to 281 s each on 16 vCPUs (AMD EPYC).", "PBE0-D3(BJ) relaxations and vibrations, in the DFT code (9 atoms): 12 s on 4 vCPUs (AMD EPYC).", "single points in four functionals, with PBE0's charges and bond orders, in the DFT code (9 atoms): 27 s on 4 vCPUs (AMD EPYC).", "CCSD(T) in a triple-zeta basis, and MP2 in a quadruple-zeta one, in the DFT code, 3 runs (32 to 41 atoms): 35 to 77 s each on one H200.", "CCSD(T) in a triple-zeta basis, and MP2 in a quadruple-zeta one, in the DFT code (9 atoms): 7 s on 8 vCPUs (AMD EPYC).", "search for the saddle point, with the learned potential OrbMol-v2 (41 atoms): 2,461 s on 4 vCPUs (AMD EPYC).", "PBE0-D3(BJ) saddle search and vibrations, in the DFT code (41 atoms): 188 s on 16 vCPUs (AMD EPYC)."]}